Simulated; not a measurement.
{"formula": "La6NiRu2", "space_group": "C2/m", "property": "Mössbauer parameters", "of": {"nucleus": "99Ru"}, "method": {"name": "r²SCAN", "program": "dft", "known_error": "In our tests its isomer shifts missed 11 measured ones by 0.06 mm/s on average, of a range of 1.9."}, "notes": ["The parameters are for atoms at rest. Velocities are for the γ ray of 89.4 keV. The coupling is eQVzz, for the excited level's tabulated quadrupole moment Q of +231 mb (Stone, IAEA, INDC(NDS)-0833, 2021).", "The hyperfine field rests on the calculated magnetic order, leaves out its orbital and dipolar parts, which can be as large, and isn't given as a value. In our tests on two oxides, with parallel spins, it was 0.9 and 2.9 times the measured one.", "The isomer shift is against Ru metal, from the density at the nucleus by a straight line that is fitted to the measured shifts of 11 sites. Four of those are complex ions, which we calculated in salts of our own choice. We haven't compared this nucleus's calculated couplings with measured ones.", "The gradients are those of the magnetic state, whose order, uneven filling of the orbitals or slight distortion can give a site a gradient or an asymmetry that the structure's symmetry forbids."], "caution": "The crystal's structure or ground state is in some doubt; see the notes after the results.", "values": {"sites": {"Ru": {"isomer_shift_mm_per_s": 0.35, "quadrupole_coupling_mm_per_s": -0.34, "Vzz_1e21_V_per_m2": -4.44, "asymmetry": 0.48, "Vzz_axis": "at 75° to its shortest bond (to La)", "contact_hyperfine_field_T": null}}}, "structure": {"cell": {"a": 17.151, "b": 4.232, "c": 7.837, "beta": 96.92}, "sites": [["La", "4i", 0.1655, 0, 0.0885], ["La", "4i", 0.1671, 0, 0.5755], ["La", "4i", 0.494, 0, 0.7528], ["Ni", "2a", 0, 0, 0], ["Ru", "4i", 0.3395, 0, 0.6732]], "relaxed_in": "r²SCAN", "starting_structure": "a calculated one from the Alexandria database"}, "ground_state": {"method": "r²SCAN", "program": "dft", "energy_above_hull_meV_per_atom": 41, "magnetic_order": "ferromagnetic", "kind_of_order_is_decided_in_this_method": false}, "notes_on_the_results": {"notes": ["At Ru the calculation gives a contact hyperfine field of +1.8 T, counted as positive along the crystal's net spin moment.", "By Löwdin's projections, Ru's d orbitals hold 7.57 electrons, and dxy + dx²−y² − (dxz + dyz)/2 − dz² is −0.02, with z along the axis of Vzz. These counts move charge from anions to cations, so they compare only between sites with like neighbours, and to about 0.03 electron. A positive imbalance makes Vzz more positive, but uneven p orbitals, which aren't counted, often outweigh it.", "The remaining notes are on the crystal's structure and ground state.", "The magnetic order is undecided, since the lowest states are too close to rank with confidence. DFT often gives a metal weak moments that the real one lacks, so this one's may not be real."]}, "run_times": {"this_property": ["r²SCAN single point with electric field gradients, 2 runs (9 atoms, spin-polarised): 2.5 min (756 k-points) and 4.0 min (1,440 k-points) on 16 vCPUs (AMD EPYC).", "r²SCAN single point (9 atoms, 360 k-points, spin-polarised): 94 s on 16 vCPUs (AMD EPYC).", "Together these used 2.2 vCPU-hours."]}}